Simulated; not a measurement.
{"formula": "K3Ge(OH)S3·H2O", "space_group": "P-1", "property": "Bader charges", "method": {"name": "r²SCAN, with Bader's analysis of the density", "program": "our DFT code", "known_error": "In our tests on over 100 crystals, our DFT code's and VASP's mean charges of an element differed by 0.01 e in the median, and by about 0.3 e at most, in perchlorates, where our DFT code's match a calculation with all the electrons."}, "notes": ["A Bader charge is not an oxidation state: in a salt it's usually smaller, and in an alloy it also counts how the atoms share the space.", "Our own script averages the atoms' charges, and gives any maximum of the density on a bond between two like atoms of a non-metal or metalloid to those atoms.", "The remaining notes are on the crystal's structure and ground state.", "The gap in r²SCAN is typically 20 to 30% too narrow, by our tests."], "values": {"mean_charges_e": {"K": 0.85, "Ge": 1.66, "O": -1.28, "H": 0.58, "S": -1.12}, "mean_basin_volumes_Å3": {"K": 21.7, "Ge": 11.8, "O": 19.6, "H": 2.3, "S": 36.3}}, "structure": {"cell": {"a": 6.683, "b": 7.471, "c": 10.013, "alpha": 87.54, "beta": 82.14, "gamma": 69.63}, "sites": [["K", "2i", 0.1111, 0.3785, 0.2272], ["K", "2i", 0.2524, 0.7367, 0.4432], ["K", "2i", 0.2597, 0.8573, 0.0594], ["Ge", "2i", 0.3062, 0.1111, 0.7253], ["O", "2i", 0.3997, 0.0032, 0.2915], ["O", "2i", 0.4577, 0.5071, 0.2101], ["H", "2i", 0.3556, 0.0796, 0.3751], ["H", "2i", 0.4365, 0.4328, 0.8279], ["H", "2i", 0.4462, 0.6199, 0.7652], ["S", "2i", 0.1645, 0.8863, 0.7432], ["S", "2i", 0.2293, 0.2967, 0.5506], ["S", "2i", 0.2292, 0.271, 0.9148]], "relaxed_in": "r²SCAN", "starting_structure": "a calculated one from the Materials Project"}, "ground_state": {"method": "r²SCAN", "program": "our DFT code", "energy_above_hull_meV_per_atom": 0, "magnetic_order": "none"}, "run_times": {"this_property": ["Our DFT code, r²SCAN single point with Bader charges (24 atoms, 90 k-points): 20 s on 16 vCPUs (AMD EPYC)."]}}